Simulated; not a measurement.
{"formula": "Mg5Se4S", "space_group": "Immm", "property": "dielectric response", "method": {"name": "r²SCAN perturbation theory, at 0 K", "program": "dft", "known_error": "In our tests against measurements, in r²SCAN, electronic permittivities of main-group and closed-shell compounds were typically 4% too high (65 crystals), and static ones under 20 were 4% off (85, mostly measured at room temperature)."}, "notes": ["The indices and the reflectance, at normal incidence, hold well below the gap and above the vibrations, and the polarisability is by Clausius and Mossotti's relation. A single permittivity is a mean over directions, and the single index and the reflectance follow from the mean electronic permittivity. The principal indices are listed lowest first, and the birefringence is their spread.", "Tensors have x along a and y in the plane of a and b, and a Born tensor is that of the atom at its site's listed position, with a row for each direction of the field. An element's sites are numbered in the structure's order.", "The listed frequencies are harmonic, at Γ and transverse, with each degenerate set given once. Stability away from Γ wasn't calculated.", "The remaining notes are on the crystal's structure and ground state.", "The gap in r²SCAN is typically 20 to 30% too narrow, by our tests."], "caution": "Some of these results are doubtful; see the notes after them.", "values": {"static_permittivity": 17.4, "electronic_permittivity": 5.58, "ionic_permittivity": 11.8, "refractive_index": 2.36, "principal_refractive_indices": [2.361, 2.362, 2.365], "birefringence": 0.004, "reflectance_below_the_gap": 0.164, "electronic_polarisability_Å3_per_formula_unit": 28.7, "static_permittivity_tensor": [[16.9, 0, 0], [0, 18.6, 0], [0, 0, 16.7]], "electronic_permittivity_tensor": [[5.59, 0, 0], [0, 5.58, 0], [0, 0, 5.58]], "born_charges_e": [{"site": "Mg1", "mean": 2.4, "tensor": [[2.43, 0, 0], [0, 2.28, 0], [0, 0, 2.49]]}, {"site": "Mg2", "mean": 2.38, "tensor": [[2.38, 0, 0], [0, 2.41, 0], [0, 0, 2.35]]}, {"site": "Mg3", "mean": 2.4, "tensor": [[2.39, 0, 0], [0, 2.43, 0], [0, 0, 2.4]]}, {"site": "Se1", "mean": -2.34, "tensor": [[-2.34, 0, 0], [0, -2.32, 0], [0, 0, -2.38]]}, {"site": "Se2", "mean": -2.37, "tensor": [[-2.39, 0, 0], [0, -2.39, 0], [0, 0, -2.33]]}, {"site": "S", "mean": -2.54, "tensor": [[-2.5, 0, 0], [0, -2.54, 0], [0, 0, -2.57]]}], "infrared_active_frequencies_cm-1": [97, 106, 126, 127, 138, 169, 183, 198, 205, 205, 206, 216, 227, 242, 319], "permittivity_that_each_adds": [0.0, 0.09, 0.35, 1.55, 0.09, 1.47, 1.8, 1.35, 1.3, 2.08, 1.1, 0.52, 0.07, 0.02, 0.05], "other_optical_frequencies_cm-1": [95, 101, 102, 132, 133, 154, 169, 192, 214, 222, 229, 294], "highest_polar_longitudinal_frequency_cm-1": 348}, "structure": {"cell": {"a": 3.83, "b": 5.422, "c": 19.167}, "sites": [["Mg", "2a", 0, 0, 0], ["Mg", "4i", 0, 0, 0.2016], ["Mg", "4i", 0, 0, 0.4055], ["Se", "4j", 0.5, 0, 0.0991], ["Se", "4j", 0.5, 0, 0.302], ["S", "2d", 0.5, 0, 0.5]], "relaxed_in": "r²SCAN", "starting_structure": "a calculated one from the Alexandria database"}, "ground_state": {"method": "r²SCAN", "program": "dft", "energy_above_hull_meV_per_atom": 17, "magnetic_order": "none"}, "notes_on_the_results": {"notes": ["The k-mesh may be coarse for the vibrations. It wasn't refined further, since a small error in their forces would change the static permittivity by under 4%.", "Of the 11.8 that the ions add to the mean permittivity, 2.08 comes from the vibration at 205 cm⁻¹ (kinetic energy 68% Mg and 26% S), 1.80 from that at 183 cm⁻¹ (86% Mg and 14% Se) and 1.55 from that at 127 cm⁻¹ (79% Mg and 21% Se). The lowest vibration that adds 0.1 or more is at 126 cm⁻¹ (54% Mg, 32% S and 14% Se), and adds 0.35. The polar vibrations' mean frequency, weighted by what each adds and taken over inverse squares, is 175 cm⁻¹.", "The lowest optical vibration's kinetic energy is 86% Se and 14% Mg, and the highest one's 75% Mg and 19% S.", "The structure's symmetry forbids piezoelectricity."]}, "run_times": {"this_property": ["r²SCAN DFPT Γ-point phonons, permittivity and Born charges with their ground state (10 atoms, 80 k-points, further k-points of its own for the field's response): 34 s on 16 vCPUs (AMD EPYC)."]}}